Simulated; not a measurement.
{"formula": "Ag3Zr2F14", "space_group": "P-1", "property": "relaxed structure and formation energy", "method": {"name": "r²SCAN", "program": "dft", "known_error": "On oxides and halides in our tests, it missed measured formation enthalpies by 0.07 eV per atom and volumes by 1% on average. Its competing phases and elements may have used any of our builds. Put on one zero, their energies agreed within 0.13 meV per atom in nine of ten, but about one magnetic run in fifty ended in another state."}, "notes": ["A learned potential took the relaxation's first steps, and DFT finished it. No distortion of lower symmetry was looked for, except any that an order of spins or orbitals brings, so the crystal may be unstable against one.", "The hull is built from a list of measured and predicted phases of these elements, in the same method. Most of those were relaxed by a learned potential and then loosely by DFT, which in a few left the potential's cell as it was.", "In our tests the cohesive energies of 22 transition metals missed by 0.4 eV per atom on average, and a compound carries its elements' errors in proportion.", "A label such as Ag1 counts that element's sites, in the structure's order.", "The formation energy is relative to fcc Ag, ω-Zr (lower in r²SCAN than its usual form) and F₂ molecules.", "Its gap is called direct or indirect in the zone of the magnetic cell, which is twice as large as the crystal's primitive cell and folds its bands.", "r²SCAN can choose the wrong magnetic order, or give one to a crystal that really has none."], "caution": "Some of these results are doubtful; see the notes after them.", "structure": {"cell": {"a": 5.647, "b": 5.703, "c": 9.253, "alpha": 87.9, "beta": 88.64, "gamma": 71.9}, "sites": [["Ag", "1a", 0, 0, 0], ["Ag", "2i", 0.1832, 0.1923, 0.6073], ["Zr", "2i", 0.4051, 0.4061, 0.214], ["F", "1b", 0, 0, 0.5], ["F", "1e", 0.5, 0.5, 0], ["F", "2i", 0.1556, 0.2868, 0.126], ["F", "2i", 0.1576, 0.5098, 0.3904], ["F", "2i", 0.1699, 0.7652, 0.1729], ["F", "2i", 0.3086, 0.8982, 0.8573], ["F", "2i", 0.3588, 0.419, 0.7113], ["F", "2i", 0.4957, 0.8614, 0.618]], "relaxed_in": "r²SCAN", "before_relaxation": {"source": "a calculated one from the Materials Project", "space_group": "C2/m", "cell": {"a": 9.366, "b": 6.735, "c": 9.105, "beta": 91.43}, "sites": [["Ag", "2a", 0, 0, 0], ["Ag", "4i", 0.1868, 0, 0.3976], ["Zr", "4i", 0.4092, 0, 0.7821], ["F", "2b", 0, 0.5, 0], ["F", "2c", 0, 0, 0.5], ["F", "4i", 0.2252, 0, 0.8785], ["F", "4i", 0.3873, 0, 0.2945], ["F", "8j", 0.0616, 0.2023, 0.164], ["F", "8j", 0.1714, 0.3215, 0.3899]]}}, "values": {"formation_energy_eV_per_atom": -2.733, "energy_above_hull_meV_per_atom": 25, "cohesive_energy_eV_per_atom": 4.43, "band_gap_eV": 1.01, "gap_is_direct": true, "least_direct_gap_eV": 1.01, "density_g_per_cm3": 4.53, "volume_Å3_per_atom": 14.9, "magnetic_order": "antiferromagnetic", "kind_of_order_is_decided_in_this_method": true, "net_moment_μB_per_formula_unit": 0.0, "dimensions_of_bonding": 3, "is_polar": false, "nearest_neighbours_Å": {"Zr–F": 1.95, "Ag–F": 2.02}, "neighbours": {"Ag1": "6 F (2 at 2.10, 2 at 2.11 and 2 at 2.43 Å) [AgF₆ octahedron, uneven bonds, angles 82 to 98°]", "Ag2": "8 F (4 at 2.02 to 2.15 and 4 at 2.63 to 2.78 Å) [distorted AgF₈ hexagonal bipyramid]", "Zr": "7 F at 1.95 to 2.13 Å [ZrF₇ pentagonal bipyramid]", "F1": "2 Ag at 2.02 Å (180° apart)", "F2": "2 Zr at 2.13 Å (180° apart)", "F3": "1 Zr at 1.95 Å and 1 Ag at 2.43 Å (Zr–F–Ag 156°)", "F4, F5, F6 and F8": "1 Zr at 2.09 to 2.10 Å and 2 Ag (1 at 2.10 to 2.15 and 1 at 2.63 to 2.78 Å)", "F7": "1 Zr at 2.04 Å and 1 Ag at 2.13 Å (Zr–F–Ag 167°)"}, "shortest_distances_of_other_pairs_Å": {"Ag–Zr": 3.78, "Ag–Ag": 3.96}, "lowest_mixture_of_other_formulas": [{"formula": "ZrF4", "space_group": "P2_1/c", "share_of_atoms": 0.526, "formation_energy_eV_per_atom": -4.045, "structure_is_from": "the Materials Project"}, {"formula": "AgF2", "space_group": "Pbca", "share_of_atoms": 0.474, "formation_energy_eV_per_atom": -1.328, "structure_is_from": "the Materials Project"}], "energy_above_that_mixture_meV_per_atom": 25}, "notes_on_the_results": {"notes": ["The crystal's relaxation began in space group C2/m with 19 atoms in the primitive cell, and didn't keep that symmetry.", "Through its 6 F, Ag1 shares edges with 2 Ag, and corners with 6 Zr. Through its 8 F, Ag2 shares edges with 3 Ag and 3 Zr, and corners with 1 Ag and 1 Zr. Through its 7 F, Zr shares edges with 3 Ag, and corners with 4 Ag and 1 Zr.", "Another structure of this formula, one from the Materials Project in space group C2/m, lies 2 meV per atom above the crystal, which counts as a tie, and its volume is about 2% larger.", "Without a U, the gap in r²SCAN of a compound with moments on an open d shell can be several times too narrow."]}, "run_times": {"relaxation_and_ground_state": ["r²SCAN single point, 2 runs (19 atoms): 15 s (60 k-points, light settings) and 22 s (32 k-points, spin-polarised) on 4 vCPUs (AMD EPYC).", "r²SCAN single point, 14 runs (spin-polarised): from 8 s (19 atoms, 60 k-points, light settings) to 1.7 min (38 atoms, 48 k-points, light settings) on 16 vCPUs (AMD EPYC), summing to 8.3 min.", "r²SCAN relaxation, 2 runs (spin-polarised): 21 s (19 atoms, 60 k-points, 7 steps) and 77 s (38 atoms, 45 k-points, 10 steps) on 16 vCPUs (AMD EPYC).", "r²SCAN single point (19 atoms, 32 k-points, spin-polarised): 20 s on 4 vCPUs (AMD EPYC).", "r²SCAN single point (19 atoms, 128 k-points, spin-polarised): 15 s on 16 vCPUs (AMD EPYC).", "r²SCAN relaxation (19 atoms, 75 k-points, spin-polarised, 9 steps): 29 s on 16 vCPUs (AMD EPYC).", "r²SCAN single point with band energies, 3 runs (38 atoms, 96 k-points, spin-polarised): from 61 s (bands at 30 k-points) to 1.9 min (bands at 81 k-points) on 16 vCPUs (AMD EPYC), summing to 4.3 min.", "Together these used 4.1 vCPU-hours."]}}